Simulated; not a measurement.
{"material": "amorphous Al₂O₃", "defect": "Ca in place of Al", "method": "These results are calculated by density functional theory, in the hybrid HSE06 unless a key names another functional. The film is modelled by 6 periodic cells, with no surface, which were chosen from 8 for a low energy and a wide gap. First the learned potential PET-MAD-S 1.6 quenched them from the melt at about 60 K/ps, with springs to keep hot anions from pairing. r²SCAN then aged each by keeping whichever of over 100 local disturbances lowered it, and r²SCAN+rVV10 relaxed it to zero stress. Plain r²SCAN then relaxed its atoms once more. Each site is a random Al atom of a cell. The film only relaxes about the defect, and isn't melted or annealed with it, so an impurity that was there during growth may be bonded otherwise. Our plane-wave PAW DFT code relaxed each charge at fixed volume and spin, first in r²SCAN (500 eV) from distorted starts and from the neighbouring charges' structures, and then in HSE06 (450 eV) from the best of those, at the k-point (¼, ¼, ¼), with Γ too for the band edges. Spin–orbit coupling and zero-point motion are left out. Charged cells have Kumagai and Oba's correction, and vertical levels that of Gake et al., both in our own code, with the film's dielectric constants from perturbation theory in r²SCAN, at Γ in one to three of its cells.", "known_error": "In our tests, mostly on vacancies, H and main-group guests in oxides and nitrides, a site's thermodynamic level in HSE06 moved by 0.05 eV in VASP at the same structures (root mean square), by 0.2 in a cell four times as large, and by 0.2 with 60% more starts, which moved a mean of six sites by 0.1. Most hardly moved, and a few by 1 eV or more. Those starts moved HSE06's vertical levels by 0.4 eV, and formation energies in both HSE06 and r²SCAN by 0.2, apart from two sites in Si₃N₄. Where we compared them, HSE06's gaps of such cells lay from about 1.5 eV under measured ones (SiO₂ and AlN) to about 1 over (Nb₂O₅), so whether a level near an edge is in a real film's gap isn't settled.", "check_against_measurements": "In HSE06, eleven vertical levels in amorphous oxides were 0.9 eV from measured absorption, photoemission and detrapping energies (root mean square), which misses our bar of 0.6, though an absorption also has the attraction that these leave out. The error in a change was 1.2 eV, against 2.1 for predicting none. HSE06's thermodynamic levels in two silicate glasses failed against redox potentials in melts: under 80% of pairs were in order, and changes were worse than predicting none. A melt compensates each charge and these cells don't, and the errors follow the defect's charge, by about 1 eV for each unit.", "definitions": "A level is the Fermi level at which two relaxed charges are equal in energy, whatever barrier lies between them. A vertical level keeps the atoms of its first charge, and has no attraction between electron and hole. Each method's edges are its own highest filled and lowest empty levels of the same cell with nothing added. They can be tail states, and they and the film's own traps can lie on the miscoordinated atoms that a fast quench leaves. U is the level at which a charge gains an electron less that at which it loses one. It is given only at sites where every carrier is on or beside the defect, and the spin on the Ca changes in both steps with no bond between anions made or broken, so its mean needn't be the difference of the mean levels. A carrier counts as spread if under about half of it lies in a sphere of 15 atoms' volume. So small a cell can't hold a shallow, hydrogen-like state. A state with no unpaired electron is spin-restricted. Each method has its own state of each charge, which is the lowest that it found, except that one with a spread carrier has to be 0.7 eV lower to count, and one with a carrier trapped elsewhere 0.5 eV. Charges that weren't tried can be lower, as the film itself can trap further carriers. A bond is any contact within 0.45 Å of the covalent radii's sum that no third atom bridges at over 80°. Formation energies have the Fermi level at the method's own valence edge, and exchange atoms with fcc Ca and fcc Al. They leave out what the glass itself gained, where undoing the defect shows a gain. If the Ca held all the change, its formal valence would be the charge plus 3. An atom's spin or share is that in its Voronoi cell.", "charges_tried": ["0", "−1"], "site": "1 of 6", "place_angstrom": [1.52, 3.31, 2.31], "bonds_of_the_Al_that_was_there_in_r2scan": "O at 1.71, O at 1.73, O at 1.74, O at 1.75 Å", "the_host_cells_atoms_by_number_of_bonds_in_r2scan": {"Al": {"4": 16, "5": 25, "6": 3}, "O": {"3": 57, "4": 9}}, "structure_before_relaxing_made_from_the_r2scan_host": {"lattice_angstrom": [[10.449, 0.259, -0.019], [0.262, 10.756, 0.165], [-0.018, 0.166, 10.526]], "positions_angstrom": {"Al1": [6.58, 10.98, 6.12], "Al2": [10.37, 10.93, 10.51], "Al3": [8.77, 9.14, 6.63], "Al4": [0.96, 8.06, 4.69], "Al5": [7.98, 6.15, 5.68], "Al6": [7.41, 5.79, 0.95], "Al7": [1.61, 1.05, 4.25], "Al8": [8.69, 9.91, 3.99], "Al9": [6.87, 8.11, 9.58], "Al10": [3.22, 6.97, 6.41], "Al11": [0.59, 3.12, 9.96], "Al12": [7.49, 10.69, 8.89], "Al13": [1.97, 8.17, 0.34], "Al14": [7.81, 3.78, 6.49], "Al15": [9.69, 1.61, 2.25], "Al16": [3.84, 7.44, 8.91], "Al17": [6.01, 8.2, 6.85], "Al18": [8.77, 5.45, 8.91], "Al19": [4.64, 2.1, 4.0], "Al20": [2.36, 0.94, 8.54], "Al21": [9.95, 7.95, 9.27], "Al22": [9.3, 7.01, 3.03], "Al23": [0.28, 5.63, 0.72], "Al24": [6.92, 1.86, 1.5], "Al25": [3.53, 3.02, 10.41], "Al26": [8.29, 2.46, 8.82], "Al27": [2.07, 0.73, 1.0], "Al28": [0.48, 2.52, 6.94], "Al29": [1.43, 8.69, 7.69], "Al30": [2.34, 6.33, 3.1], "Al31": [4.79, 7.46, 1.51], "Al32": [3.37, 9.71, 3.6], "Al33": [5.03, 2.28, 7.23], "Al34": [3.55, 10.23, 6.75], "Al35": [7.92, 4.07, 3.42], "Al36": [2.69, 4.0, 5.0], "Al37": [4.94, 5.2, 5.42], "Al38": [5.03, 4.35, 2.28], "Al39": [3.0, 4.25, 7.91], "Al40": [9.11, 1.53, 5.36], "Al41": [6.05, 3.78, 9.64], "Al42": [5.94, 10.16, 3.1], "Al43": [8.3, 9.64, 1.15], "O44": [1.94, 4.58, 3.37], "O45": [7.37, 9.26, 7.85], "O46": [2.87, 2.28, 4.47], "O47": [5.61, 1.81, 5.51], "O48": [8.24, 3.07, 4.85], "O49": [7.26, 5.09, 9.97], "O50": [0.45, 1.38, 5.6], "O51": [5.01, 6.96, 5.99], "O52": [10.07, 8.86, 7.75], "O53": [2.48, 8.13, 3.67], "O54": [6.75, 4.95, 2.36], "O55": [8.8, 0.74, 9.12], "O56": [8.7, 5.3, 7.07], "O57": [3.09, 5.77, 5.11], "O58": [8.58, 5.74, 4.06], "O59": [0.42, 1.44, 0.49], "O60": [3.13, 1.2, 10.1], "O61": [4.38, 0.35, 3.52], "O62": [6.9, 3.4, 7.97], "O63": [2.2, 10.81, 2.81], "O64": [1.96, 10.34, 7.85], "O65": [0.55, 2.14, 3.14], "O66": [9.4, 3.76, 9.33], "O67": [7.03, 10.84, 1.94], "O68": [7.63, 7.79, 6.01], "O69": [8.44, 10.92, 6.26], "O70": [6.68, 4.94, 5.61], "O71": [0.93, 1.95, 8.52], "O72": [2.21, 3.86, 9.5], "O73": [0.57, 3.97, 1.0], "O74": [9.1, 6.2, 1.45], "O75": [1.55, 7.63, 6.25], "O76": [3.39, 8.48, 7.52], "O77": [3.28, 6.01, 8.01], "O78": [5.64, 2.51, 2.51], "O79": [9.16, 0.23, 1.28], "O80": [1.66, 3.81, 6.61], "O81": [7.11, 9.7, 10.31], "O82": [8.29, 7.22, 9.16], "O83": [4.59, 4.06, 4.02], "O84": [6.38, 7.2, 0.72], "O85": [4.09, 6.06, 2.31], "O86": [1.51, 6.75, 1.33], "O87": [4.86, 3.98, 0.5], "O88": [5.26, 9.76, 6.36], "O89": [4.51, 3.19, 8.81], "O90": [9.11, 2.58, 7.05], "O91": [0.46, 6.75, 3.66], "O92": [5.56, 7.6, 8.55], "O93": [9.7, 9.16, 10.57], "O94": [8.35, 2.8, 2.16], "O95": [4.81, 8.87, 2.59], "O96": [3.57, 1.15, 7.28], "O97": [8.56, 8.64, 2.68], "O98": [4.19, 3.9, 6.51], "O99": [6.98, 2.36, 10.28], "O100": [3.71, 7.99, 10.61], "O101": [1.62, 10.07, 10.91], "O102": [6.21, 0.95, 7.76], "O103": [2.65, 10.26, 5.2], "O104": [9.19, 0.72, 3.74], "O105": [2.79, 2.45, 1.48], "O106": [7.01, 10.05, 4.48], "O107": [9.82, 9.03, 5.05], "O108": [10.35, 6.18, 9.54], "O109": [1.44, 7.9, 9.27], "Ca110": [1.52, 3.31, 2.31]}}, "gap_in_hse06_ev": 5.67, "gap_in_r2scan_ev": 4.57, "levels": [{"charges": "0/−1", "above_valence_edge_in_hse06_ev": 1.74, "below_conduction_edge_in_hse06_ev": 3.93, "above_valence_edge_in_r2scan_ev": 1.04, "notes_on_hse06": ["Here the spin changes on the atoms beside the Ca, and hardly on the Ca itself."]}], "vertical_levels": [{"from_charge": "0", "to_charge": "−1", "above_valence_edge_in_hse06_ev": 4.01, "below_conduction_edge_in_hse06_ev": 1.66}], "states_in_hse06": [{"charge": "0", "unpaired_electrons": 1, "carriers": "on or beside the defect", "lowest_of_the_charges_tried_at_fermi_levels": "below 1.74 eV", "formation_energy_in_r2scan_ev": 5.47, "bonds_of_the_added_Ca": "O at 2.08, O at 2.09, O at 2.12, O at 2.14, O at 2.52 Å", "atoms_with_most_spin": [{"atom": "O44", "spin": 0.59, "from_the_added_atom_angstrom": 2.1, "bonds": "Al at 1.85, Al at 1.95, Ca at 2.14 Å"}, {"atom": "O57", "spin": 0.35, "from_the_added_atom_angstrom": 3.8, "bonds": "Al at 1.75, Al at 1.81, Al at 1.89 Å"}], "other_minima": [{"uncorrected_energy_over_this_in_hse06_ev": 0.61, "unpaired_electrons": 1}], "unpaired_electrons_tried_in_either_method": [1], "starts": {"HSE06": 4, "r²SCAN": 9}, "largest_force_ev_per_angstrom": 0.019, "relaxed_positions_of_atoms_that_moved_over_0.15_angstrom": {"Al25": [3.65, 2.85, 10.42], "Al30": [2.25, 6.52, 2.96], "Al36": [2.73, 3.89, 5.31], "Al39": [3.06, 4.21, 8.05], "O44": [1.9, 5.0, 3.95], "O57": [3.16, 5.64, 5.33], "O60": [3.17, 1.06, 10.03], "O65": [0.52, 2.07, 3.28], "O72": [2.29, 3.74, 9.6], "O78": [5.78, 2.53, 2.58], "O80": [1.69, 3.72, 6.79], "O91": [0.41, 6.96, 3.5], "O105": [3.15, 2.15, 1.5], "Ca110": [1.86, 3.46, 2.47]}}, {"charge": "−1", "unpaired_electrons": 0, "lowest_of_the_charges_tried_at_fermi_levels": "above 1.74 eV", "formation_energy_in_r2scan_ev": 6.51, "correction_included_in_hse06_ev": 0.13, "bonds_of_the_added_Ca": "O at 2.08, O at 2.09, O at 2.09, O at 2.09, O at 2.55, Al at 3.41 Å", "unpaired_electrons_tried_in_either_method": [0], "starts": {"HSE06": 1, "r²SCAN": 7}, "largest_force_ev_per_angstrom": 0.027, "relaxed_positions_of_atoms_that_moved_over_0.15_angstrom": {"Al25": [3.71, 2.76, 10.37], "Al30": [2.22, 6.46, 2.95], "Al36": [2.49, 4.06, 5.01], "Al37": [4.92, 5.09, 5.58], "Al41": [6.16, 3.71, 9.71], "O44": [1.78, 4.93, 3.65], "O57": [3.17, 5.57, 5.54], "O60": [3.11, 0.95, 9.98], "O65": [0.51, 2.03, 3.24], "O72": [2.39, 3.67, 9.44], "O73": [0.57, 4.01, 0.79], "O78": [5.78, 2.56, 2.64], "O89": [4.81, 2.8, 9.01], "O91": [0.4, 7.04, 3.49], "O98": [4.33, 3.83, 6.8], "O99": [7.17, 2.36, 10.35], "O105": [3.23, 2.05, 1.42], "Ca110": [1.84, 3.34, 2.31]}}]}